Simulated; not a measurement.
{"formula": "Li3LuP2", "space_group": "P-3m1", "property": "band gap", "method": {"name": "HSE06, without phonons or spin–orbit coupling, but for the values that name the coupling", "program": "dft", "known_error": "In our tests on 27 semiconductors to which it gave under 1 eV, HSE06 missed the measured gap by 0.2 eV on average."}, "structure": {"cell": {"a": 4.055, "c": 6.5}, "sites": [["Li", "1a", 0, 0, 0], ["Li", "2d", "1/3", "2/3", 0.1493], ["Lu", "1b", 0, 0, 0.5], ["P", "2d", "1/3", "2/3", 0.7473]], "relaxed_in": "r²SCAN", "starting_structure": "a calculated one, made by putting other elements into a structure from the Materials Project or the Crystallography Open Database and relaxing it with the learned potential PET-OMat"}, "values": {"band_gap_eV": 0.8, "gap_type": "indirect", "valence_top_at": "Γ", "conduction_bottom_at": "L", "least_direct_gap_eV": 2.01, "least_direct_gap_at": "L", "band_gap_with_spin_orbit_eV": 0.8}, "ground_state": {"method": "r²SCAN", "program": "dft", "energy_above_hull_meV_per_atom": 7, "band_gap_eV": 0.52, "magnetic_order": "none"}, "notes_on_the_results": {"notes": ["Spin–orbit coupling doesn't change the gap in r²SCAN on this structure, and so is taken not to change HSE06's."]}, "run_times": {"this_property": ["HSE06 single point with band energies (6 atoms, 196 k-points, bands at 1 k-point): 6 s on 16 vCPUs (AMD EPYC).", "r²SCAN+SOC single point with band energies (6 atoms, 196 k-points, with a search for the band edges over many further k-points): 7 s on 16 vCPUs (Intel Xeon).", "Together these used 3.5 vCPU-minutes.", "Of these, the runs added for a study of the band edges with spin–orbit coupling (methods run: r²SCAN+SOC) used 1.9 vCPU-minutes.", "A calculation may also rest on runs that weren't added for it."]}}